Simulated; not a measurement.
{"formula": "YSc2Rh", "space_group": "Immm", "property": "orbital make-up of the electronic states", "method": {"name": "r²SCAN, with Löwdin's projections of the states", "program": "our DFT code", "known_error": "In our tests on 61 crystals, our DFT code and VASP agreed within 0.05 eV on a centre and 1 point on a share nine times in ten, but another choice of orbitals often changes a share by 10 to 60% of itself, and typically moves a centre by 0.1 eV, or by 0.3 for an early metal's d and 0.7 for a metal's p."}, "notes": ["Our DFT code projects the states on free atoms' orbitals, made orthogonal by Löwdin's method, and our own script averages over energy, so counts and shares are approximate.", "A shell's centre is the mean energy of the middle 80% of its filled states, over all its element's atoms, and its marks are the means around their 10% and 90% points. Its count includes its share of the bonds, so a formally empty shell has one too.", "Energies are from the Fermi level, and states are counted down to −12 eV, or −17 for Y 4d and Sc 3d. A shell may have gaps between its marks, so its centre is a mean and needn't be a level. Weight in a distant band can pull a mark far out, and the centre too.", "Densities of states are of both spins, and are converged to about 5%, except beside narrow peaks and in dips. Those at the Fermi level are averaged over about 0.1 eV, so beside a steep edge they take in its tail.", "The rest of the states lies in shells that aren't named, such as most elements' outer s, or in no orbital, as between the atoms. Most metals' empty p shells aren't projected on, so their neighbours' counts and shares take in part of that weight.", "The d shells of Y and Sc are wide enough to take in part of the neighbours' states, so their weight in the filled states and at the Fermi level can be too high."], "values": {"filled_shells": {"Y 4d": {"electrons_per_atom": 2.1, "centre_eV": -1.71, "lower_mark_eV": -3.3, "upper_mark_eV": -0.3}, "Sc 3d": {"electrons_per_atom": 1.8, "centre_eV": -1.33, "lower_mark_eV": -3.1, "upper_mark_eV": -0.2}, "Rh 4d": {"electrons_per_atom": 8.4, "centre_eV": -2.77, "lower_mark_eV": -3.4, "upper_mark_eV": -1.9}}, "states_at_the_fermi_level_per_eV_per_atom": 0.97, "mean_states_per_eV_per_atom_in_ranges_from_the_fermi_level": {"−1.5 to 0 eV": 0.78, "−0.3 to 0 eV": 0.96, "0 to 0.3 eV": 0.98, "0 to 1.5 eV": 1.18}, "shares_at_the_fermi_level_percent": {"Sc 3d": 55, "Y 4d": 21, "Rh 4d": 7, "the rest": 17}, "states_at_the_fermi_level_per_eV_per_atom_of_its_element": {"Y 4d": 0.83, "Sc 3d": 1.07, "Rh 4d": 0.26}}, "structure": {"cell": {"a": 3.432, "b": 5.073, "c": 10.337}, "sites": [["Y", "2a", 0, 0, 0], ["Sc", "4j", 0.5, 0, 0.2995], ["Rh", "2c", 0.5, 0.5, 0]], "relaxed_in": "r²SCAN", "starting_structure": "a calculated one from the Alexandria database"}, "ground_state": {"method": "r²SCAN", "program": "our DFT code", "energy_above_hull_meV_per_atom": 61, "magnetic_order": "none"}, "notes_on_the_results": {"notes": ["Within 1.5 eV of the Fermi level the density of states, per eV and atom and averaged over about 0.1 eV, is highest (1.89) at +1.10 eV. Within 1.5 eV of the Fermi level it is lowest (0.62) at −1.25 eV.", "The remaining notes are on the crystal's structure and ground state.", "Another structure of this formula, one from Alexandria in space group Pnma, lies 38 meV per atom below the crystal."]}, "run_times": {"this_property": ["Our DFT code, r²SCAN single point with density of states (4 atoms, 11×11×11 k-mesh, 20×20×20 k-mesh for the density of states): 9 s on 16 vCPUs (AMD EPYC)."]}}